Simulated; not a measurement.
{"formula": "Ca2PbHgCl8", "space_group": "P2/m", "property": "orbital make-up of the electronic states", "method": {"name": "r²SCAN+rVV10, with Löwdin's projections of the states", "program": "our DFT code", "known_error": "In our tests on 61 crystals, our DFT code and VASP agreed within 0.05 eV on a centre and 1 point on a share nine times in ten, but another choice of orbitals often changes a share by 10 to 60% of itself, and typically moves a centre by 0.1 eV, or by 0.3 for an early metal's d and 0.7 for a metal's p."}, "notes": ["Our DFT code projects the states on free atoms' orbitals, made orthogonal by Löwdin's method, and our own script averages over energy, so counts and shares are approximate.", "A shell's centre is the mean energy of the middle 80% of its filled states, over all its element's atoms, and its marks are the means around their 10% and 90% points. Its count includes its share of the bonds, so a formally empty shell has one too.", "Energies are from the valence-band top, and states are counted down to −17 eV. A shell may have gaps between its marks, so its centre is a mean and needn't be a level. Weight in a distant band can pull a mark far out, and the centre too.", "The shares of the highest filled and the lowest empty state are means over any states that are degenerate with them. Those within 0.3 eV can differ, since a flatter band nearby can outweigh that state.", "The empty d shell of Ca is projected on for the shares, and not for the counts.", "The d shell of Ca is wide enough to take in part of the neighbours' states, so its weight in the filled states can be too high.", "These states are calculated without spin–orbit coupling, which would split Hg 5d and Pb 6p.", "The remaining notes are on the crystal's structure and ground state.", "Without spin–orbit coupling, the gap in r²SCAN+rVV10 of a halide of Tl or Pb is typically about 10% too narrow."], "caution": "Some of these results are doubtful; see the notes after them.", "structure": {"cell": {"a": 6.203, "b": 8.319, "c": 6.483, "beta": 90.24}, "sites": [["Ca", "2i", 0, 0.2571, 0], ["Pb", "1g", 0.5, 0, 0.5], ["Hg", "1h", 0.5, 0.5, 0.5], ["Cl", "2m", 0.2341, 0, 0.8605], ["Cl", "2n", 0.2452, 0.5, 0.8438], ["Cl", "4o", 0.2532, 0.2674, 0.3467]], "relaxed_in": "r²SCAN+rVV10", "starting_structure": "a calculated one from the Alexandria database"}, "values": {"filled_shells": {"Pb 6s": {"electrons_per_atom": 2.0, "centre_eV": -5.73, "lower_mark_eV": -7.5, "upper_mark_eV": -0.2}, "Pb 6p": {"electrons_per_atom": 1.2, "centre_eV": null, "lower_mark_eV": null, "upper_mark_eV": -1.9}, "Hg 5d": {"electrons_per_atom": 10.0, "centre_eV": -5.34, "lower_mark_eV": -5.7, "upper_mark_eV": -3.6}, "Cl 3p": {"electrons_per_atom": 5.7, "centre_eV": -1.79, "lower_mark_eV": -3.3, "upper_mark_eV": -0.8}}, "shares_within_0.3_eV_of_the_valence_band_top_percent": {"Cl 3p": 78, "Pb 6s": 19, "Ca 3d": 1, "Hg 5d": 1, "the rest": 1}, "shares_within_0.3_eV_of_the_conduction_band_bottom_percent": {"Cl 3p": 29, "Ca 3d": 6, "the rest": 65}, "shares_of_the_highest_filled_state_percent": {"Cl 3p": 78, "Pb 6s": 20, "Ca 3d": 1, "the rest": 1}, "shares_of_the_lowest_empty_state_percent": {"Cl 3p": 26, "Ca 3d": 7, "the rest": 66}}, "ground_state": {"method": "r²SCAN+rVV10", "program": "our DFT code", "energy_above_hull_meV_per_atom": 47, "magnetic_order": "none"}, "notes_on_the_results": {"notes": ["Part of Pb 6p lies far down, among the s bands, which pull its lower mark down to −14.2 eV, and can pull its centre too, which comes out at −4.63 eV, so neither is given as a value.", "The rest of the states lies in shells that aren't named, such as most elements' outer s, or in no orbital, as between the atoms. At the conduction-band bottom it is so large that the named shells are a poor description. Most metals' empty p shells aren't projected on, so their neighbours' counts and shares take in part of that weight."]}, "run_times": {"this_property": ["Our DFT code, r²SCAN+rVV10 single point with density of states, 2 runs (12 atoms, 48 k-points, 567-point k-mesh for the density of states): 37 to 47 s each on 16 vCPUs (Intel Xeon).", "Of these, the runs added for the analysis of the shells (methods run: r²SCAN+rVV10) used 13 vCPU-minutes.", "Of these, the runs added for the analysis of the band edges (methods run: r²SCAN+rVV10) used 9.9 vCPU-minutes.", "A calculation may also rest on runs that weren't added for it."]}}